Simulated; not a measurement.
{"property": "XPS core-level shifts at a defect", "host": "wurtzite AlN", "formula": "AlN", "space_group": "P6_3mc", "defect": "a vacancy of N", "symbol": "v_N(-1)", "charge": -1, "series": ["Core-level shifts of the host's atoms around native defects in wurtzite AlN"], "method": "Every value is calculated by DFT, and not measured, in the plane-wave PAW program VASP 6.6.1. The cell has 160 sites, on a lattice from r²SCAN in our DFT code, with one mean-value k-point, a cutoff of 410 eV and the PAW files Al_GW and N. The start is the lowest state of this charge in an earlier search of many sites, shapes and spins, in r²SCAN and HSE06. Its relaxation is in the meta-GGA r²SCAN, as a closed shell. That state's bonds, charges and core levels are used to choose at most three atoms, within 5.5 Å of the defect. On that structure, r²SCAN, the screened hybrid HSE06 and the GGA PBEsol give each one's binding energy as the difference of two total energies (ΔSCF), without and with a whole core hole. Its electron leaves the cell, the valence electrons relax, and the atoms and the other core electrons are held. The hole has no spin, and there is no spin–orbit coupling. Such an energy holds a constant of the PAW file, so only its shift is given, from a reference in the same supercell. Our own code aligns each cell with the perfect one by its far atoms' core levels, and takes out the potential of a charged defect's images, as Kumagai and Oba's point charges (Phys. Rev. B 89, 195205) in the crystal's calculated static permittivity. Bader charges are from critic2, with the smooth valence density summed in the whole density's basins, so they can differ from all-electron ones. The warm-ups start from neutral atoms' density, which in a charged cell draws a harmless warning from VASP's mixer (BRMIX).", "definitions": "A positive shift is to a higher binding energy. It's that between two peaks of one sample, with one Fermi level, in the limit of few defects. A defect that moves the Fermi level also moves all the peaks together, which isn't counted. A charged defect's own potential is counted, with no screening by free carriers or by a nearby defect of the other sign. The initial-state part is from the Kohn–Sham core level in the ground state, and the screening part is the rest, which is negative where the electrons screen the hole better than at the reference. The final state is the one that an SCF with a closed shell reached, and there are no satellites, widths or intensities. Few atoms lie beside a dilute defect, so a shift doesn't show that its peak could be seen. A small v is a vacancy.", "lab_check": "This method missed its lab check, whose mark was a mean miss of 25%. On 36 shifts of a host's atom with one or two known bonds changed, r²SCAN's mean miss was 0.63 eV, or 56% of the measured shifts' mean size (59% in HSE06 and 52% in PBEsol). Of the 34 that were measured at 0.3 eV or more, it gave 33 the right sign and 1 almost no shift, but it gave the smaller shift of Si–H in silicon the wrong sign. All are lines of O, C, Si, Ge or As, so no metal's line was checked, and none was measured at a lone defect in a bulk crystal. They are of the same bond at a surface, at an interface or in a film, where its strain, screening and charge differ. Our shift was too large in 13 of the 14 where our defect was charged (mostly O–H), and too small in 15 of the 22 where it was neutral. On 6 shifts between two forms of a guest, mostly in heavily doped or implanted samples, r²SCAN's mean miss was 2.55 eV (89%), with every sign right. Most of that miss is from two shifts in SiO₂ between forms of opposite charge, which it made about 2.5 times too large.", "known_error": "In our tests in r²SCAN, a cell about twice as large moved 35 shifts at 16 charged defects by a mean 0.02 eV (1.5% of their mean size) and at most 0.08, and 12 shifts at 6 neutral ones by a mean 0.04 eV (6%) and at most 0.15, at a deep defect in silicon. A cutoff of 600 eV with harder PAW files for the light elements moved 20 shifts by a mean 0.01 eV (0.7%). Like atoms' core levels in the perfect cells differ by up to 0.04 eV, and mostly by under 0.01, so a shift of under 0.1 eV means little. Searching 61 defects again, with three times the random moves, found a lower state at 7 of their 183 stable charges (4%).", "notes": ["In the search for starts, another spin was too close to this closed shell to tell which is lower.", "In r²SCAN 0.37 electrons lie in Bader basins with no nucleus, in the vacancy or in bonds, and no atom's charge counts them.", "In our tests on a few gas molecules, the frozen core of this PAW file for Al put two Al 2p shifts a mean 0.15 eV (12%) off all-electron ΔSCF's in PySCF."], "lines": [{"line": "Al 2p", "atom": "Al4", "which": "the Al whose bonds the defect changes most, or one of several such, which is on or near a site of its own, 1.9 Å from the nearest part of the defect", "neighbours_in_r²SCAN": "3 N at 1.90 to 1.94 Å", "Bader_charge_in_r²SCAN_e": 1.51, "against": "the line of Al in the perfect crystal", "shift_eV": {"r²SCAN": -1.32, "HSE06": -1.27, "PBEsol": -1.17}, "agreement_between_methods": "The three methods agree on the sign. They span 0.15 eV, or 12% of their mean size.", "parts_in_r²SCAN_eV": {"initial_state": -0.68, "screening": -0.64}, "alignment_and_images_included_in_r²SCAN_eV": -0.43, "reference_sites_in_r²SCAN": [{"neighbours": "4 N at 1.89 to 1.90 Å", "Bader_charge_e": 2.4}]}, {"line": "N 1s", "atom": "N17", "which": "of the N at and around the defect, the one with the largest initial-state shift, which is on or near a site of its own, 3.3 Å from the nearest part of the defect", "neighbours_in_r²SCAN": "4 Al at 1.84 to 1.90 Å", "Bader_charge_in_r²SCAN_e": -2.43, "against": "the line of N in the perfect crystal", "shift_eV": {"r²SCAN": -1.01, "HSE06": -1.02, "PBEsol": -0.96}, "agreement_between_methods": "The three methods agree on the sign. They span 0.06 eV, or 6% of their mean size.", "parts_in_r²SCAN_eV": {"initial_state": -0.81, "screening": -0.2}, "alignment_and_images_included_in_r²SCAN_eV": -0.41, "reference_sites_in_r²SCAN": [{"neighbours": "4 Al at 1.89 to 1.90 Å", "Bader_charge_e": -2.4}]}], "structure_in_r²SCAN": {"shape": "A 4-fold site of N is empty.", "largest_force_eV_per_Å": 0.02, "triplet_above_the_closed_shell_at_this_structure_and_k_point_eV": 0.73, "nearest_and_most_shifted_atoms": {"columns": "atom, x, y and z (Å from the defect's middle), Bader charge (e), and initial-state shift (eV; Al 2p and N 1s) from its own site in the perfect crystal, or for one of the defect's own atoms from its reference", "rows": ["Al1 1.492 0.869 0.405 +1.83 -0.42", "Al2 -1.525 0.696 0.690 +1.78 -0.52", "Al3 -0.163 -1.683 0.695 +1.90 -0.54", "Al4 0.157 0.096 -1.863 +1.51 -0.68", "N5 1.508 0.873 2.394 -2.39 -0.26", "N6 -1.523 2.588 0.042 -2.39 -0.30", "N7 1.475 -2.618 0.042 -2.39 -0.29", "N8 0.001 -1.743 -2.475 -2.40 -0.37", "Al9 -0.043 -0.026 3.027 +2.39 -0.47", "N10 -1.507 0.876 -2.477 -2.40 -0.38", "N11 3.141 0.004 -0.016 -2.41 -0.52", "N12 1.579 2.731 -0.013 -2.41 -0.54", "N13 -3.157 -0.003 -0.011 -2.42 -0.60", "N14 -1.587 -2.743 -0.015 -2.42 -0.59", "N15 -1.614 0.927 2.592 -2.43 -0.70", "N16 -0.003 -1.865 2.597 -2.43 -0.70", "N17 1.667 0.962 -2.628 -2.43 -0.81", "Al18 1.586 0.915 -4.469 +2.40 -0.59"]}, "primitive_cell_Å": ["3.1071 0.0000 0.0000", "-1.5536 2.6908 0.0000", "0.0000 0.0000 4.9789"], "supercell_matrix": [[-4, 0, 0], [1, -2, 2], [2, 5, 0]], "nearest_image_Å": 12.4}, "run_times": ["r²SCAN relaxation in VASP, with core levels and a triplet's single point (159 atoms): 415 s on 16 vCPUs (AMD EPYC).", "r²SCAN relaxation of the perfect cell in VASP, with core levels (160 atoms): 205 s on 16 vCPUs (AMD EPYC).", "r²SCAN single point in VASP, and its Bader charges in critic2, 2 runs (159 to 160 atoms): 144 to 245 s each on 16 vCPUs (AMD EPYC).", "r²SCAN single points without a core hole and with each, in VASP, from a semilocal warm-up, 3 runs (159 to 160 atoms): 252 to 384 s each on 16 vCPUs (AMD EPYC, Intel Xeon).", "HSE06 single point without a core hole, in VASP, from a semilocal warm-up, 2 runs (159 to 160 atoms): 513 to 627 s each on 16 vCPUs (Intel Xeon).", "HSE06 single point with a core hole, in VASP, from a semilocal warm-up, 4 runs (159 to 160 atoms): 383 to 584 s each on 16 vCPUs (AMD EPYC, Intel Xeon).", "PBEsol single points without a core hole and with each, in VASP, from a semilocal warm-up, 3 runs (159 to 160 atoms): 89 to 189 s each on 16 vCPUs (AMD EPYC, Intel Xeon).", "PBEsol single point without a core hole, in VASP, from a semilocal warm-up (160 atoms): 59 s on 16 vCPUs (Intel Xeon)."]}